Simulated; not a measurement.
{"formula": "BiCuPdS3", "space_group": "P2_12_12_1", "property": "relaxed structure and formation energy", "method": {"name": "r²SCAN", "program": "dft", "known_error": "On compounds other than oxides and halides in our tests, it missed measured formation enthalpies by 0.06 eV per atom and volumes by 1.6% on average. Its competing phases and elements may have used any of our builds. Put on one zero, their energies agreed within 0.13 meV per atom in nine of ten, but about one magnetic run in fifty ended in another state."}, "notes": ["A learned potential took the relaxation's first steps, and DFT finished it. No distortion of lower symmetry was looked for, except any that an order of spins or orbitals brings, so the crystal may be unstable against one.", "The values with spin–orbit coupling rest on a further run, with no atom moved. All the others leave it out. In our tests on four compounds of Pb, formation energies lay 0.12 eV per atom below measured enthalpies on average without the coupling, and 0.03 below with it.", "The hull is built from a list of measured and predicted phases of these elements, in the same method. Most of those were relaxed by a learned potential and then loosely by DFT, which in a few left the potential's cell as it was.", "In our tests the cohesive energies of 22 transition metals missed by 0.4 eV per atom on average, and a compound carries its elements' errors in proportion.", "Without spin–orbit coupling, which lowers free atoms of Tl, Pb, Bi and Po, the cohesive energy is too high.", "A label such as S1 counts that element's sites, in the structure's order.", "Our list of phases has no other structure of this formula, so none was compared.", "r²SCAN puts Cu's and Ag's filled d levels too high, so such a compound's gap is typically 0.6 to 1.1 eV too narrow, and can close."], "caution": "Some of these results are doubtful; see the notes after them.", "values": {"formation_energy_eV_per_atom": -0.436, "energy_above_hull_meV_per_atom": 0, "cohesive_energy_eV_per_atom": 3.63, "band_gap_eV": 0.66, "gap_is_direct": false, "least_direct_gap_eV": 0.71, "density_g_per_cm3": 6.45, "volume_Å3_per_atom": 20.4, "magnetic_order": "none", "formation_energy_with_spin_orbit_eV_per_atom": -0.396, "band_gap_with_spin_orbit_eV": 0.58, "least_direct_gap_with_spin_orbit_eV": 0.59, "dimensions_of_bonding": 3, "is_polar": false, "nearest_neighbours_Å": {"Cu–S": 2.27, "Pd–S": 2.34, "Bi–S": 2.64}, "neighbours": {"Bi": "4 S at 2.64 to 2.88 Å and 2 Pd at 3.25 and 3.28 Å [BiS₄, all to one side, with angles of 76 to 158°]", "Cu": "4 S (1 at 2.27 and 3 at 2.28 Å) [CuS₄ tetrahedron, angles 103 to 117°]", "Pd": "4 S at 2.34 to 2.38 Å and 2 Bi at 3.25 and 3.28 Å [PdS₄ square]", "S1": "2 Cu at 2.27 and 2.28 Å, 1 Pd at 2.37 Å and 1 Bi at 2.66 Å", "S2": "1 Cu at 2.28 Å, 1 Pd at 2.38 Å and 2 Bi at 2.64 and 2.88 Å", "S3": "1 Cu at 2.28 Å, 2 Pd at 2.34 and 2.35 Å and 1 Bi at 2.70 Å"}, "shortest_distances_of_other_pairs_Å": {"Cu–Cu": 3.58, "Bi–Cu": 3.66, "Pd–Pd": 3.85, "Cu–Pd": 3.86}, "lowest_mixture_of_other_formulas": [{"formula": "BiCuS2", "space_group": "Pnma", "share_of_atoms": 0.667, "formation_energy_eV_per_atom": -0.361, "structure_is_from": "the Materials Project"}, {"formula": "PdS", "space_group": "P4_2/m", "share_of_atoms": 0.333, "formation_energy_eV_per_atom": -0.467, "structure_is_from": "the Materials Project"}], "energy_above_that_mixture_meV_per_atom": -40}, "structure": {"cell": {"a": 4.981, "b": 7.69, "c": 12.779}, "sites": [["Bi", "4a", 0.0724, 0.1201, 0.128], ["Cu", "4a", 0.0239, 0.1192, 0.4371], ["Pd", "4a", 0.0046, 0.6311, 0.7507], ["S", "4a", 0.2279, 0.6342, 0.9148], ["S", "4a", 0.2292, 0.1261, 0.9114], ["S", "4a", 0.2433, 0.3801, 0.7039]], "relaxed_in": "r²SCAN", "before_relaxation": {"source": "a calculated one from the Open Quantum Materials Database", "space_group": "P2_12_12_1", "cell": {"a": 5.011, "b": 7.751, "c": 12.777}, "sites": [["Bi", "4a", 0.0806, 0.117, 0.1294], ["Cu", "4a", 0.0235, 0.1153, 0.4389], ["Pd", "4a", 0.005, 0.6348, 0.75], ["S", "4a", 0.2319, 0.6374, 0.9138], ["S", "4a", 0.2339, 0.1303, 0.9116], ["S", "4a", 0.2426, 0.3835, 0.7038]]}}, "notes_on_the_results": {"notes": ["With a gap as narrow as this crystal's, r²SCAN can put the wrong valley lowest, as it does in Ge.", "Through its 4 S, Bi shares edges with 2 Pd, and corners with 2 Bi (Bi–S–Bi 112°), 5 Cu and 1 Pd. Through its 4 S, Cu shares corners with 5 Bi, 2 Cu (Cu–S–Cu 104°) and 5 Pd. Through its 4 S, Pd shares edges with 2 Bi, and corners with 1 Bi, 5 Cu and 2 Pd (Pd–S–Pd 110°).", "The formation energy is relative to rhombohedral Bi, fcc Cu, fcc Pd (ferromagnetic in r²SCAN, unlike the real metal; the moments lower that metal by about 10 meV per Pd atom) and orthorhombic S₈.", "The relaxed crystal is itself among the listed phases, one from OQMD.", "No moments survive from a start with parallel spins.", "The band gap is indirect, from a point near k = (0.21, 0, 0) to a point near k = (0.33, 0, 0). At their nearest, the two edges' k-points lie 0.16 Å⁻¹ apart. The least direct gap lies at a point near k = (0.34, 0, 0). Here k is in the reciprocal axes of the conventional cell.", "Spin–orbit coupling changes the gap by at most a third, and on average narrows the direct gaps by under a third of the least one, so the bands are taken not to be inverted by it. Its band edges weren't searched for again with spin–orbit coupling, so its gap with that may be too wide."]}, "run_times": {"relaxation_and_ground_state": ["The learned potential PET-MAD, first guess at the structure, which DFT may not use (24 atoms): 13 s on 4 vCPUs (AMD EPYC).", "r²SCAN single point, 2 runs (24 atoms): 26 s (30 k-points) and 60 s (24 k-points, spin-polarised) on 4 vCPUs (AMD EPYC).", "r²SCAN single point, 2 runs (24 atoms, 96 k-points): 19 to 20 s each on 16 vCPUs (AMD EPYC).", "r²SCAN relaxation (24 atoms, 40 k-points, 7 steps): 31 s on 16 vCPUs (AMD EPYC).", "r²SCAN single point with band energies, 3 runs (24 atoms, 48 k-points): from 19 s (bands at 14 k-points) to 41 s (bands at 84 k-points) on 16 vCPUs (AMD EPYC), summing to 85 s.", "r²SCAN+SOC single point with band energies (24 atoms, 30 k-points, bands at 13 k-points): 48 s on 16 vCPUs (AMD EPYC).", "Together these used 61 vCPU-minutes."]}}